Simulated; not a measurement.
{"formula": "Mg2MnIrO6", "space_group": "R3", "property": "electric field gradients and quadrupole couplings", "method": {"name": "r²SCAN+U (U = 1.7 eV on Mn)", "program": "dft", "known_error": "These runs use the DFT code's usual PAW data, as the ground state did."}, "notes": ["The gradients are for atoms at rest. Vzz is the tensor's principal value of largest size. A coupling is the size of eQVzz/h, for the isotope's tabulated quadrupole moment Q (Stone, IAEA, INDC(NDS)-0833, 2021). A site's number counts its element's sites in the structure's order.", "Spin–orbit coupling is left out, which can move the gradients at and beside Ir. In our tests it moved some heavy elements' by next to nothing, and Bi's in Bi₂Se₃ by over half.", "The gradients are those of the magnetic state, whose order, uneven filling of the orbitals or slight distortion can give a site a gradient or an asymmetry that the structure's symmetry forbids. Where it makes a site's atoms differ, the largest is given. An NQR line leaves out the hyperfine field of that order, which would split it.", "The gradient at Ir depends on how its open d shell is filled, which spin–orbit coupling, left out here, can change. In our tests on four salts of Fe with nearly degenerate d orbitals, the splittings were mostly 1.6 to 3 times too large.", "The remaining notes are on the crystal's structure and ground state.", "The magnetic orders were compared without spin–orbit coupling, which is strong on Ir, and can change which is lowest.", "r²SCAN+U can choose the wrong magnetic order, or give one to a crystal that really has none."], "caution": "The crystal's structure or ground state is in some doubt; see the notes after the results.", "values": {"sites": {"Mg1": {"Vzz_1e21_V_per_m2": 0.72, "asymmetry": 0.0, "isotope": "25Mg", "quadrupole_coupling_size_MHz": 3.48, "highest_NQR_line_MHz": 1.04}, "Mg2": {"Vzz_1e21_V_per_m2": 1.22, "asymmetry": 0.0, "isotope": "25Mg", "quadrupole_coupling_size_MHz": 5.85, "highest_NQR_line_MHz": 1.76}, "Mn": {"Vzz_1e21_V_per_m2": 0.22, "asymmetry": 0.0, "isotope": "55Mn", "quadrupole_coupling_size_MHz": 1.72, "highest_NQR_line_MHz": 0.517}, "Ir": {"Vzz_1e21_V_per_m2": 10.6, "asymmetry": 0.0, "Vzz_axis": "along c", "isotope": "191Ir", "quadrupole_coupling_size_MHz": 210, "highest_NQR_line_MHz": 105}, "O1": {"Vzz_1e21_V_per_m2": 9.64, "asymmetry": 0.44, "isotope": "17O", "quadrupole_coupling_size_MHz": 5.97, "highest_NQR_line_MHz": 1.73}, "O2": {"Vzz_1e21_V_per_m2": 9.6, "asymmetry": 0.35, "isotope": "17O", "quadrupole_coupling_size_MHz": 5.94, "highest_NQR_line_MHz": 1.74}}}, "structure": {"cell": {"a": 5.074, "c": 13.585}, "sites": [["Mg", "3a", 0, 0, 0], ["Mg", "3a", 0, 0, 0.4983], ["Mn", "3a", 0, 0, 0.206], ["Ir", "3a", 0, 0, 0.7029], ["O", "9b", 0.0422, 0.3539, 0.7757], ["O", "9b", 0.0403, 0.6878, 0.2749]], "relaxed_in": "r²SCAN+U (U = 1.7 eV on Mn)", "starting_structure": "a calculated one from the Alexandria database"}, "ground_state": {"method": "r²SCAN+U", "program": "dft", "energy_above_hull_meV_per_atom": 96, "magnetic_order": "ferrimagnetic"}, "notes_on_the_results": {"notes": ["By Löwdin's projections in the DFT code, Ir's d orbitals hold 6.89 electrons, and dxy + dx²−y² − (dxz + dyz)/2 − dz² is +0.12, with z along the axis of Vzz. These counts move charge from anions to cations, so they compare only between sites with like neighbours, and to about 0.03 electron. A positive imbalance makes Vzz more positive, but uneven p orbitals, which aren't counted, often outweigh it.", "The gradient at Ir is less sure than the known error says.", "At Mg1, Mg2, Mn, O1 and O2, a coarser mesh of k-points may change the gradient by up to a quarter, or by 0.04 × 10²¹ V/m² where it is small.", "The remaining notes are on the crystal's structure and ground state.", "The electrons with a U may settle in several states, and this is the lowest that a search found in this cell.", "The crystal comes out as a metal with its U, which suits insulators: a U favours moments, and an order of charges or orbitals that would open a gap can be missed."]}, "run_times": {"this_property": ["r²SCAN+U single point with electric field gradients (10 atoms, 16×16×16 k-mesh, spin-polarised): 3.1 min on 16 vCPUs (Intel Xeon).", "r²SCAN+U single point with electric field gradients on a coarser k-mesh as a check (10 atoms, 2,000 k-points, spin-polarised): 97 s on 16 vCPUs (Intel Xeon).", "r²SCAN+U single point (10 atoms, 1,024 k-points, spin-polarised): 52 s on 16 vCPUs (AMD EPYC).", "Together these used 90 vCPU-minutes."]}}